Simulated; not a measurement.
{"step": "Mo(NH3)Cl3* → Mo(HCl)(NH2)Cl2*", "face": "β-Mo₂N(001)", "about": "Part of a network of reactions for the thermal atomic layer deposition of Mo2N on itself. In rev-vdW-DF2 it had the lowest surface energy of 12 endings with the film's own formula, of 8 low-index faces that aren't polar, each in its smallest cell. In rev-vdW-DF2's tests of this slab with Cl, CO and an adatom, a finer k-mesh than the energies' moved an energy of adsorption by up to 0.03 eV (1.3%), a wider cell (where the site was the same) by 0.01 eV (0.4%), and more held layers by 0.01 eV (0.6%), where the percentages are of those energies' mean size. In rev-vdW-DF2 3.5% of the bulk crystal's phonon modes are imaginary, down to 125i cm⁻¹, so it may distort, though this slab didn't. By that functional's static energies this ending would take up more N wherever the film is stable, so a lone fragment here binds to a face that would probably be partly covered. Vibrations are taken on a rigid slab, so by the reduced mass the stretch of a bond to one of its N, other than H's, can be a quarter or more too low. The film is taken to be this form of the crystal, though it may grow in another, or be amorphous.", "method": "Plane-wave PAW DFT in our DFT code. rev-vdW-DF2 made the structures and vibrations, from starts that learned potentials proposed, and r²SCAN+rVV10, optB88-vdW and RPBE are single points on those structures. optB88-vdW is close kin to rev-vdW-DF2, so their agreement shows little, and RPBE has no dispersion, so it binds large fragments too weakly. A star marks what is adsorbed. Each fragment is alone in its cell on a clean face, where a film that grows is crowded and rough. Energies are electronic, with no zero-point energy unless they say so. The slab is Mo72N36, with its lowest 72 atoms held, in a cell of 1.08 nm² by 27.5 Å, with a dipole correction. Its k-mesh is 2×2 shifted for structures and 3×3 shifted for energies, which are extrapolated from a Gaussian smearing of 0.2 eV. Each energy had a search for lower electronic states. rev-vdW-DF2's also tested for a magnet, and the other methods have spin only where it found one. Wavenumbers are with the slab held still, so by the reduced mass the stretch of a bond to one of its atoms is too low, by up to about half where that atom is much the lighter. Reactants and products are each at their lowest found, and apart, from runs that aren't among those timed here. Atoms count as bonded within 1.22 times the sum of their covalent radii plus 0.1 Å, and hollows of different stacking aren't told apart.", "search": "The learned potential PET-MAD began 18 scans and 40 guesses with the bonds half made, and refined the lowest, which it also tried at 24 other places. Another learned potential climbed from 32 copies of the lowest tops. A second search began from a low pose of Mo(NH3)Cl3* that DFT had relaxed. DFT tried 4 of the lowest paths, and a lower one may exist. Moves between sites and conformers are taken to be faster than the step. One calculator jumped between all these structures, which is the likely cause of any warning on its trajectory's energy.", "known_errors": ["Against 15 barriers of small molecules on Ru, Rh, Ir and NiAl, derived from measurements (three are those of functionals that match molecular beams, one of them RPBE), the mean absolute error was 0.41 eV (46% of the mean size) in rev-vdW-DF2, 0.50 (55%) in r²SCAN+rVV10, 0.35 (39%) in optB88-vdW and 0.16 (18%) in RPBE. On average rev-vdW-DF2 put the 7 from the gas 0.56 eV (77%) too low, the 5 splittings on the surface 0.29 eV (31%) too low and the 3 recombinations 0.28 eV (22%) too high. In rev-vdW-DF2, 29 differences between them of over 0.2 eV (0.87 on average) were 58% off, and 86% had the right sign. So rev-vdW-DF2 missed our pass mark (0.2 eV and 25%, with differences under 50% off and 85% right in sign). RPBE met it. Trends between faces are barely tested. No measured case had a halogen, a precursor or a large ligand, or was on Mo or a silicide.", "In all 26 whole reactions that were checked against tabulated enthalpies (of metal halides, carbonyls and RuO₄), all four methods put the way from the gaseous precursor to the film too far uphill, by a mean 1.6 to 1.9 eV a molecule (47% to 57% of the mean size). Their spread doesn't show this error, and how it's shared among the steps is unknown.", "A random 162 steps were searched again on PET-MAD alone, about three times as hard and from another seed. In rev-vdW-DF2 its top was over 0.1 eV lower (about 14% of a typical barrier) in 24, and that much higher in 11. Only 10 of the lower ones were converged saddles that lead to the products, and those were at most 0.5 eV lower.", "As a test of the program alone, VASP made r²SCAN+rVV10 single points on the same structures for 1099 steps of smaller fragments without spin. Its barriers differed from our DFT code's by a mean 0.004 eV (0.6% of their mean size), and by at most 0.03."], "outcome": "On the lowest proposed path DFT couldn't converge this step's saddle, so the barrier is only an estimate, which may be too high or too low. The top is no stationary point: DFT relaxed it with its reacting coordinates held where PET-MAD's path was highest, and with springs on any other bond within the adsorbate that was about to part. ", "reaction_energy_eV": {"rev-vdW-DF2": 1.27, "r²SCAN+rVV10": 1.38, "optB88-vdW": 1.28, "RPBE": 1.26, "range": "0.12 eV, 9% of their mean size (0.11 eV without RPBE)", "signs": "agree"}, "in_rev-vdW-DF2": {"apart": {"Mo(NH3)Cl3*": "Mo to 4 Mo; Cl to 1 Mo (×3)", "Mo(HCl)(NH2)Cl2*": "Mo to 4 Mo; Cl to 1 Mo (×2); N to 1 Mo"}, "at_the_top": {"bonds_to_the_slab_Å": {"Mo1–Mo(s)": [2.41, 2.82, 2.85, 2.85], "Cl3–Mo(s)": [2.45], "Cl4–Mo(s)": [2.46], "N5–Mo(s)": [2.18]}, "own_bonds_Å": {"Mo1–Cl2": 2.68, "Mo1–Cl3": 2.41, "Mo1–Cl4": 2.85, "Mo1–N5": 2.13, "Cl2–H6": 1.34, "N5–H7": 1.03, "N5–H8": 1.03}, "bader_charge_e": -0.85, "bader_charges_e": {"Mo1": 0.79, "Cl2": -0.34, "Cl3": -0.56, "Cl4": -0.63, "N5": -1.18, "H6": 0.33, "H7": 0.37, "H8": 0.36}, "work_function_eV": {"clean": 4.15, "with_it": 4.18}, "d_band_centre_of_the_bonded_atoms_when_clean_eV": -0.3, "largest_move_of_a_slab_atom_Å": 0.26, "wavenumbers_cm-1": "135i 39 71 87 93 112 129 140 174 211 220 230 244 302 352 425 504 627 734 841 1454 2306 3291 3381"}}, "run_times": ["a search for a fragment's poses with the learned potential PET-MAD (116 atoms): 1,094 s on 16 vCPUs (AMD EPYC).", "a search for a step's saddles with the learned potential PET-MAD, 2 runs (116 atoms): 3,054 to 3,602 s each on 16 vCPUs (Intel Xeon).", "rev-vdW-DF2 search for a saddle and its ends in our DFT code, with the learned potential PET-MAD choosing the steps, 2 runs (116 atoms): 2,435 to 2,874 s each on 16 vCPUs (AMD EPYC, Intel Xeon).", "rev-vdW-DF2 relaxation of a slab in our DFT code (108 atoms): 56 s on 16 vCPUs (AMD EPYC).", "rev-vdW-DF2 single point on a slab in our DFT code, with a search for lower electronic states, 3 runs (108 to 116 atoms): 31 to 1,487 s each on 16 vCPUs (AMD EPYC, Intel Xeon).", "r²SCAN+rVV10 single point on a slab in our DFT code, with a search for lower electronic states, 2 runs (108 to 116 atoms): 227 to 469 s each on 16 vCPUs (AMD EPYC, Intel Xeon).", "optB88-vdW single point on a slab in our DFT code, with a search for lower electronic states, 2 runs (108 to 116 atoms): 95 to 157 s each on 16 vCPUs (Intel Xeon).", "RPBE single point on a slab in our DFT code, with a search for lower electronic states, 2 runs (108 to 116 atoms): 122 to 130 s each on 16 vCPUs (Intel Xeon).", "searches for saddles and their ends with a learned potential, and not DFT (116 atoms): 42 s on one shared H100.", "rev-vdW-DF2 force constants of an adsorbate by finite differences in our DFT code, 2 runs (116 atoms): 447 to 684 s each on 16 vCPUs (AMD EPYC, Intel Xeon)."]}